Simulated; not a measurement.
{"formula": "CaAlSiO4F", "space_group": "C2/c", "property": "point defect", "of": {"defect": "Si vacancy"}, "method": {"name": "r²SCAN supercell at one k-point, searched from several starting structures in PBEsol, corrected for its size, and set against HSE06's band edges", "program": "VASP 6.6.1, with our DFT code for the band edges and the permittivity, our DFT code for the search for higher spins, and pydefect 0.10.1 for the correction", "known_error": "This sort of defect wasn't checked systematically, but donors' levels deeper than 0.1 eV were 0.4 eV from measured ones on average, and anion vacancies' 0.6 eV; formation energies were 0.5 eV off for Schottky and Frenkel pairs, nearly all in halides, and a like calculation of neutral oxygen vacancies was 0.8 eV off."}, "notes": ["Charges from +4 to −4 were calculated, in a supercell of 80 atoms whose images lie 9.8 Å apart. There, at one mean-value k-point, away from Γ, VASP relaxed 67 defect structures with PBEsol, and then, with r²SCAN, the best at each charge that the defect held. A relaxation stops, often at its first step in the second functional, once it is predicted to gain under 4 meV more in the first or 8 meV in the second, and that gain is counted. One that runs out of steps may have up to 50 meV left. The size correction (after Kumagai and Oba) uses a static permittivity of 7.2 to 12.4 by axis.", "At a charge of −2 or above, the vacancy's holes can bond the anions around it in many ways. So further starting structures brought those anions together, or moved one towards the empty site. The most promising new structures, if any, were also relaxed in r²SCAN, and count where it finds them clearly lower. A still lower one isn't ruled out.", "The remaining notes are on the crystal's structure and ground state.", "The gap in r²SCAN is typically 20 to 30% too narrow, by our tests."], "values": {"host_band_gap_eV": 7.27, "stable_charges": null, "transition_levels": [{"charges": "+4/+3", "above_valence_band_eV": null, "below_conduction_band_eV": null}, {"charges": "+3/+2", "above_valence_band_eV": null, "below_conduction_band_eV": null}, {"charges": "+2/+1", "above_valence_band_eV": 1.89, "below_conduction_band_eV": 5.38}, {"charges": "+1/0", "above_valence_band_eV": 2.47, "below_conduction_band_eV": 4.79}, {"charges": "0/-2", "above_valence_band_eV": 2.85, "below_conduction_band_eV": 4.42}, {"charges": "-2/-3", "above_valence_band_eV": null, "below_conduction_band_eV": null}, {"charges": "-3/-4", "above_valence_band_eV": null, "below_conduction_band_eV": null}], "formation_energy_with_fermi_level_at_valence_band_top_eV": {"+4": null, "+3": null, "+2": 2.9, "+1": 4.79, "0": 7.26, "-1": 10.13, "-2": 12.96, "-3": null, "-4": null}, "formation_energy_with_fermi_level_in_mid_gap_eV": null, "growth_for_these_energies": {"favours_the_defect": "most", "chemical_potentials_from_elements_at_0_K_eV": {"Si": -6.92}, "in_equilibrium_with": ["O₂ gas at 1000 K and 1 bar", "solid CaF₂ from the Materials Project", "solid Al₂SiO₅ from the Materials Project", "solid Ca₃Al₂Si₃O₁₂ from the Materials Project"]}, "opposite_growth": {"chemical_potentials_from_elements_at_0_K_eV": {"Si": 0.0}, "in_equilibrium_with": ["elemental Si"], "adds_to_formation_energy_eV": 6.92}, "unpaired_electrons": {"+4": 4, "+3": 1, "+2": 0, "+1": 1, "0": 2, "-2": null, "-3": null, "-4": null}}, "structure": {"cell": {"a": 6.445, "b": 8.503, "c": 6.923, "beta": 114.81}, "sites": [["Ca", "4e", 0, 0.3356, 0.25], ["Al", "4a", 0, 0, 0], ["Si", "4e", 0, 0.6855, 0.25], ["O", "8f", 0.0981, 0.2054, 0.6113], ["O", "8f", 0.196, 0.4345, 0.9075], ["F", "4e", 0, 0.0676, 0.25]], "relaxed_in": "r²SCAN", "starting_structure": "a measured one from the Crystallography Open Database"}, "ground_state": {"method": "r²SCAN", "program": "our DFT code", "energy_above_hull_meV_per_atom": 0, "magnetic_order": "none"}, "notes_on_the_results": {"notes": ["Aligned by the mean electrostatic potential, HSE06's valence-band top lies 0.85 eV below r²SCAN's, and its conduction-band bottom 0.23 eV above r²SCAN's, whose gap is 6.18 eV with the supercell's settings. Unless it is said below, a deep level stays put while those edges move, so its depth changes by that edge's shift.", "The level (0/−2) takes more than one electron at once, but there the charge −1 lies 0.02 eV higher, so near that a negative U isn't shown.", "At a charge of −4, its 4 nearest O (at first 1.64 Å away) move about 0.3 Å outwards. At a charge of −3, with one unpaired electron and 92% of the atoms' spin on two O, its 4 nearest O (at first 1.64 Å away) move by 0.1 to 0.4 Å outwards. At a charge of −2, one Ca atom nearby moves 1.0 Å towards the site, and then has 5 O at 2.18 to 2.50 Å and 1 F at 2.45 Å, while one other Ca atom moves 0.9 Å towards the site, and two O have formed a bond of 1.49 Å. At a charge of 0, with two unpaired electrons and 67% of the atoms' spin on two O, one O atom nearby moves 1.5 Å, into the empty site, and then has 1 O at 1.33 Å. At a charge of +1, with one unpaired electron and 62% of the atoms' spin on one O, one O atom nearby moves 1.7 Å, into the empty site, and then has 2 O at 1.40 to 1.44 Å.", "Where a closed shell's last filled and first empty orbitals lay close in energy and were at least partly localised, our DFT code relaxed it in r²SCAN both without spin and as a triplet. For the charge of +4, where they lay 0.15 eV apart, the triplet was then relaxed in VASP too, and there it lies 0.29 eV lower than the closed shell, and so takes its place. The same test on that triplet gave a quintet, which was then relaxed in VASP too, and there it lies 0.37 eV lower than the triplet, and so takes its place. No state with opposed spins and no net moment was sought.", "This method gives each carrier all of its band edge's move from r²SCAN to HSE06, or none of it, though a carrier may really take a part. Carriers that several atoms near the defect share are given none, which may leave the calculated state too low at a charge of +4 and +3. So the energy at a charge of +4 or +3 turns on that, and isn't settled. That leaves the list of stable charges and the levels (+4/+3) and (+3/+2) unsettled.", "These numbers aren't settled, and are only for information. The charges that came out stable are +4, +3, +2, +1, 0, −2, −3 and −4. With the Fermi level at the valence-band top, the formation energy came out at 2.08 eV at a charge of +4 and 2.26 eV at +3. Counted from the valence-band top, the runs put the level (+4/+3) at 0.18 eV and the level (+3/+2) at 0.63 eV.", "F₂ and O₂ are taken as no richer than at 1000 K and 1 bar, and all else is at 0 K. With the Fermi level near enough to the conduction-band bottom its energy is below zero, so it would form until it had pushed the Fermi level back.", "The size correction reaches 4.5 eV, so the energy at a charge of +4, −3 and −4 is less sure. By this method, the last hole at a charge of +4 and +3 is bound hardly more deeply, if at all, than one that traps itself in the perfect crystal, which gains 0.91 eV with its self-interaction avoided. So it may belong or pass to the host, and those charges may not be stable. Its structure at a charge of +4, +3 and +2 isn't described here, and may differ by bonds that are broken or made. Each charge's spin was chosen at a k-point that splits degenerate levels, and in PBEsol unless another came close there or a triplet was run as above, so a higher one may be the true one. Only the nearest neighbours are listed, so longer bonds may be left out. HSE06 often makes so wide a gap too narrow, by a few tenths of an eV or, in the widest, by over 2 eV, so levels may lie further from one edge or both than is given, and one just inside the true gap may be missed. The edges' error also passes into the formation energies of charged states, and of those with a shallow or localised carrier.", "Separate calculations, on this crystal or similar ones, suggest that, at a charge of −2, −3 or −4, the vacancy may have a lower structure than this search found, in which an atom of another element has left its own site for the empty one. So the values that this is estimated to change most aren't given, and others may be off by some tenths of an eV. The other values and notes are for the structures that were found, which may persist behind a barrier that wasn't calculated."]}, "run_times": {"this_property": ["Our DFT code, r²SCAN single point (16 atoms, 63 k-points): 8 s on 4 vCPUs (AMD EPYC).", "Our DFT code, HSE06 single point (16 atoms, 30 k-points): 19 s on 16 vCPUs (AMD EPYC).", "Our DFT code, r²SCAN single point with band energies (16 atoms, 135 k-points, bands at 4 k-points): 17 s on 4 vCPUs (AMD EPYC).", "Our DFT code, r²SCAN DFPT Γ-point phonons, permittivity and Born charges with their ground state (16 atoms, 63 k-points, further k-points of its own for the field's response): 32 s on 16 vCPUs (AMD EPYC).", "pydefect, finite-size charge corrections, 67 runs: 1 to 4 s each on 4 vCPUs, summing to 2.6 min.", "Our DFT code, r²SCAN relaxation of a supercell's atoms, to compare its spins, 4 runs (79 atoms, 1 k-point): from 87 s (3 steps) to 16 min (spin-polarised, 17 steps) on 4 vCPUs (Intel Xeon), summing to 30 min.", "Its runs, timed or not, include those on the perfect crystal, and any on an element, but not those behind its hull of competing phases."]}}